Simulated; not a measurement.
{"material": "amorphous SiO₂/largely crystalline HfO₂ with an oxide layer of Be, at 10.9×10¹⁴ cations/cm²", "family": "thinner and thicker dipole layers between amorphous silica and largely crystalline hafnia", "design": {"dopant": "Be", "codopant": null, "share": 50, "cations": 12}, "added_cations_1e14_per_cm2": {"Be": 10.88}, "method": "Learned potentials made this structure. NEP89 quenched the two films, and PET-MAD relaxed them, and then, with every mass set to 25 u, melted the middle of the stack at 5000 K, held it at 3200 K for 4.5 ps, cooled it to 1400 K in 9 ps and then to 100 K, and relaxed it. r²SCAN at 500 eV (PAW, Γ point, dipole correction) then relaxed it for up to 12 steps, towards 0.12 eV/Å. Atoms tagged 0 stayed where the potentials put them, and those tagged 2 moved as one body. The undoped stacks' and crystalline oxides' values were calculated beforehand in the DFT code, with the same PAW files. A threshold shift is the vacuum step of a blank, which is the same stack with a layer of HfO₂, less this stack's. The blank's layer has as many cations as this one. What HSE06 adds to the blank is taken from a blank with eight. No cell was tested for whether bonds still join the silica to the hafnia.", "check_against_measurements": "At this dose the method failed its check. With La, Al and Y, mean shifts from the blank were 0.37 V off, where predicting no shift gives 0.29, though the three came out in the measured order. From the stack with no layer, which wasn't the check's zero, they were 0.20 V off. The measured values were interpolated or scaled from other doses, and the other elements and quantities are unchecked at this one. No measured shift was compared for Be.", "limits": "There is no silicon channel, gate metal or fixed charge, and the layer was put at the interface by hand. The potentials have no explicit long-range electrostatics. PET-MAD's energies favour large dipoles more than r²SCAN's do, so it probably exaggerates differences between layers. The slab's free faces can set its gap. The melt's height is fixed by an assumed volume for each oxide, which the added thickness mostly repeats.", "note": "This is one small glass. Its step scatters from glass to glass by 0.6 to 1.2 V, depending on the layer, so only the mean of many is a prediction. A state's shares are as the DFT code divides it among the atoms, and another division would give other shares.", "zero_of_the_shifts": "The blank only adds HfO₂ to HfO₂, which should shift nothing, yet its vacuum step lies 0.41 ± 0.05 V from that of the stack with no layer, for an unknown cause. So the zero of these shifts is unsure by about that much, and those from the blank were mostly more negative than the measured ones. This layer's mean shift is negative from the blank and positive from the stack with no layer, so the calculation doesn't show which way it moves a threshold.", "threshold_shift_of_all_cells_V": {"mean": -0.054, "standard_error": 0.084, "cells": 128, "mean_from_the_stack_with_no_layer": 0.356}, "r2SCAN": {"vacuum_step_hafnia_less_silica_eV": -1.171, "slab_gap_eV": 4.549, "highest_filled_state_shares": {"O": 0.95, "Si": 0.0, "Hf": 0.05, "Be": 0.0}, "lowest_empty_state_shares": {"O": 0.39, "Si": 0.0, "Hf": 0.6, "Be": 0.0}, "threshold_shift_V": -0.675, "largest_force_left_eV_per_angstrom": 0.094, "dopants": {"Be": {"effective_coordination_number": 2.99, "oxygen_bond_angstrom": 1.57, "share_of_its_oxygens_on_Si": 0.37, "share_of_its_oxygens_on_Hf": 0.74}}, "Si_O_Si_bridges": 38, "oxygens_on_one_Si": 20, "O_O_bonds": 0}, "structure_from_the_learned_potentials": {"cell_angstrom": [10.5, 10.5, 28.0], "elements": "O O Si O O O O Si Si O O Si O O O Si O O Si Si Si O O Si O O O Si O O Si Si O O O O O Si Si O O O Si Si O O Si O O Si O O O O O O O O O Si O Si Si O O O O Si Si O O Si O Hf O Hf O Hf Hf O O Hf Hf O O O O Hf O O O O O O O Hf O Hf O Hf O Hf O O Hf O O Hf O O O Hf O Hf O O O O O Hf O O O Hf O O O O Hf Hf O Hf Hf Hf O O O Hf O O O O O Hf Be Be O Be Be Be O O O O O Be O Be O Be O Be O Be O O Be Be", "tags": "011101000101001110010010000011001100010010101110111010100001101011110111112211121121222211222112111112122111222222221111121112121221121222211222111111111111111111111111", "positions_angstrom": [[2.293, 9.936, 7.102], [7.262, 0.273, 10.378], [4.871, 8.361, 13.292], [3.18, 5.796, 10.526], [10.026, 10.475, 7.307], [9.013, 7.939, 12.592], [7.614, 9.796, 5.998], [3.198, 8.731, 6.508], [0.568, 2.601, 8.575], [5.655, 3.554, 13.075], [9.346, 1.275, 5.21], [3.543, 1.523, 11.111], [1.461, 1.271, 8.583], [9.196, 4.045, 5.342], [7.908, 4.871, 13.156], [6.717, 5.449, 9.49], [5.563, 9.78, 13.266], [6.15, 9.936, 8.154], [1.002, 10.329, 8.001], [7.259, 3.418, 12.961], [3.392, 6.002, 7.384], [3.493, 7.612, 7.66], [7.822, 2.484, 14.186], [0.441, 7.893, 5.707], [5.853, 1.203, 6.192], [0.282, 7.858, 7.349], [1.754, 5.787, 7.45], [6.083, 5.442, 6.649], [7.422, 6.537, 10.422], [4.607, 0.608, 10.277], [0.398, 6.431, 8.159], [9.341, 2.633, 6.131], [9.502, 7.546, 15.423], [3.507, 3.026, 10.433], [2.081, 8.043, 5.435], [0.166, 2.857, 7.033], [4.703, 9.292, 6.026], [3.966, 4.518, 9.953], [6.062, 10.117, 6.537], [10.09, 9.16, 5.126], [9.532, 4.481, 10.89], [6.029, 2.026, 8.653], [0.521, 4.886, 10.525], [9.2, 10.286, 5.902], [0.957, 9.487, 9.372], [1.161, 3.871, 9.415], [2.395, 8.004, 14.633], [9.614, 5.577, 7.563], [9.869, 10.359, 11.349], [4.162, 3.111, 13.599], [9.649, 2.332, 9.454], [6.267, 6.156, 8.092], [6.726, 6.817, 18.196], [4.55, 5.86, 6.182], [2.074, 0.729, 11.139], [10.116, 6.56, 5.195], [7.469, 5.895, 5.876], [5.995, 3.833, 6.653], [8.076, 2.392, 7.11], [6.032, 0.547, 9.414], [3.76, 8.151, 12.12], [9.087, 5.544, 5.987], [8.606, 3.329, 10.217], [3.85, 4.76, 8.353], [1.006, 8.714, 11.71], [1.176, 5.226, 11.933], [5.516, 4.766, 10.34], [0.93, 10.133, 10.857], [6.465, 2.39, 7.135], [7.687, 4.167, 9.186], [0.513, 6.393, 9.775], [8.738, 8.921, 15.765], [6.827, 1.677, 18.847], [0.9, 0.459, 15.121], [4.743, 0.506, 20.865], [8.235, 1.768, 22.444], [7.788, 2.758, 11.525], [0.237, 6.003, 15.85], [2.93, 3.299, 16.868], [6.481, 2.919, 22.872], [8.369, 8.967, 17.374], [6.242, 8.645, 17.396], [9.981, 4.353, 21.341], [4.437, 2.382, 17.948], [4.742, 5.756, 20.859], [9.988, 0.477, 22.818], [1.231, 0.511, 20.86], [4.737, 7.015, 22.441], [9.685, 7.181, 18.748], [6.31, 9.575, 19.153], [9.99, 8.168, 22.87], [8.238, 8.484, 21.057], [4.74, 8.482, 21.052], [4.546, 4.714, 16.861], [4.01, 8.098, 14.696], [4.736, 1.768, 22.444], [1.627, 2.331, 15.571], [4.849, 5.7, 18.571], [9.656, 1.691, 18.736], [2.228, 7.069, 11.666], [1.869, 6.788, 13.675], [1.232, 1.768, 22.442], [1.442, 10.227, 17.012], [1.232, 3.235, 21.051], [1.234, 7.019, 22.437], [2.961, 10.12, 19.175], [9.28, 5.16, 16.928], [10.382, 3.389, 17.727], [6.491, 0.478, 22.815], [4.734, 3.23, 21.049], [2.984, 5.726, 22.803], [9.988, 9.605, 21.344], [8.23, 5.761, 20.86], [2.983, 4.349, 21.338], [8.232, 3.234, 21.053], [1.226, 5.759, 20.857], [8.043, 0.196, 13.068], [3.024, 4.903, 19.218], [6.44, 4.391, 19.093], [7.634, 6.639, 12.362], [4.508, 7.474, 17.604], [2.985, 8.166, 22.869], [1.64, 2.402, 18.224], [4.947, 0.663, 18.768], [9.787, 4.386, 19.306], [6.485, 5.726, 22.817], [2.149, 7.392, 18.826], [6.485, 8.168, 22.874], [2.866, 8.659, 17.622], [6.49, 9.601, 21.346], [8.243, 0.51, 20.862], [0.966, 0.58, 18.798], [8.409, 5.804, 18.679], [6.483, 4.353, 21.343], [4.678, 9.968, 17.158], [9.982, 2.92, 22.87], [2.985, 0.476, 22.811], [8.236, 7.016, 22.445], [2.984, 2.917, 22.869], [1.834, 7.533, 16.098], [10.107, 9.687, 19.27], [1.237, 8.485, 21.047], [9.981, 5.727, 22.813], [2.988, 9.601, 21.344], [8.025, 2.902, 15.706], [6.931, 9.931, 13.843], [7.177, 9.104, 15.261], [1.928, 6.042, 19.421], [8.238, 0.233, 11.516], [8.871, 1.292, 13.785], [4.375, 2.841, 15.223], [3.817, 1.782, 12.698], [5.97, 7.186, 13.173], [0.456, 4.58, 14.456], [9.528, 2.755, 16.035], [0.19, 2.993, 14.815], [1.391, 4.708, 17.012], [9.387, 8.61, 18.503], [3.039, 4.23, 13.477], [9.959, 8.922, 12.091], [10.371, 1.718, 13.844], [5.419, 3.624, 16.112], [6.825, 3.265, 16.612], [1.65, 4.865, 13.429], [9.571, 10.233, 15.363], [1.821, 9.466, 14.246], [8.254, 1.334, 19.402], [6.442, 3.036, 18.174]]}, "structure_after_r2SCAN": {"cell_angstrom": [10.5, 10.5, 28.0], "elements": "O O Si O O O O Si Si O O Si O O O Si O O Si Si Si O O Si O O O Si O O Si Si O O O O O Si Si O O O Si Si O O Si O O Si O O O O O O O O O Si O Si Si O O O O Si Si O O Si O Hf O Hf O Hf Hf O O Hf Hf O O O O Hf O O O O O O O Hf O Hf O Hf O Hf O O Hf O O Hf O O O Hf O Hf O O O O O Hf O O O Hf O O O O Hf Hf O Hf Hf Hf O O O Hf O O O O O Hf Be Be O Be Be Be O O O O O Be O Be O Be O Be O Be O O Be Be", "tags": "011101000101001110010010000011001100010010101110111010100001101011110111112211121121222211222112111112122111222222221111121112121221121222211222111111111111111111111111", "positions_angstrom": [[2.293, 9.936, 7.102], [7.362, 0.271, 10.353], [5.128, 8.272, 13.326], [3.195, 5.8, 10.506], [10.026, 10.475, 7.307], [9.227, 7.867, 12.546], [7.614, 9.796, 5.998], [3.198, 8.731, 6.508], [0.568, 2.601, 8.575], [5.866, 3.468, 13.053], [9.346, 1.275, 5.21], [3.65, 1.523, 11.127], [1.461, 1.271, 8.583], [9.196, 4.045, 5.342], [8.103, 4.801, 13.188], [6.751, 5.454, 9.486], [5.812, 9.695, 13.309], [6.15, 9.936, 8.154], [1.002, 10.329, 8.001], [7.468, 3.345, 12.988], [3.392, 6.002, 7.384], [3.493, 7.612, 7.66], [8.084, 2.41, 14.186], [0.441, 7.893, 5.707], [5.853, 1.203, 6.192], [0.282, 7.858, 7.349], [1.754, 5.787, 7.45], [6.083, 5.442, 6.649], [7.486, 6.526, 10.413], [4.701, 0.592, 10.307], [0.398, 6.431, 8.159], [9.341, 2.633, 6.131], [9.833, 7.509, 15.376], [3.572, 3.022, 10.449], [2.081, 8.043, 5.435], [0.166, 2.857, 7.033], [4.703, 9.292, 6.026], [3.997, 4.519, 9.951], [6.062, 10.117, 6.537], [10.09, 9.16, 5.126], [9.592, 4.514, 10.877], [6.029, 2.026, 8.653], [0.596, 4.905, 10.527], [9.2, 10.286, 5.902], [1.037, 9.463, 9.355], [1.193, 3.86, 9.418], [2.667, 8.004, 14.683], [9.614, 5.577, 7.563], [10.007, 10.333, 11.316], [4.373, 3.083, 13.589], [9.671, 2.33, 9.446], [6.267, 6.156, 8.092], [7.142, 6.835, 18.264], [4.55, 5.86, 6.182], [2.187, 0.73, 11.127], [10.116, 6.56, 5.195], [7.469, 5.895, 5.876], [5.995, 3.833, 6.653], [8.076, 2.392, 7.11], [6.102, 0.545, 9.418], [3.982, 8.039, 12.182], [9.087, 5.544, 5.987], [8.67, 3.345, 10.22], [3.85, 4.76, 8.353], [1.192, 8.72, 11.716], [1.265, 5.201, 11.951], [5.542, 4.785, 10.331], [1.065, 10.12, 10.833], [6.465, 2.39, 7.135], [7.714, 4.159, 9.207], [0.529, 6.394, 9.769], [9.091, 8.885, 15.737], [7.237, 1.699, 18.848], [1.236, 0.457, 15.136], [5.176, 0.518, 20.852], [8.668, 1.78, 22.431], [7.943, 2.703, 11.535], [0.596, 5.986, 15.794], [3.264, 3.33, 16.899], [6.914, 2.931, 22.86], [8.79, 8.951, 17.355], [6.655, 8.638, 17.409], [10.414, 4.366, 21.328], [4.753, 2.344, 17.924], [5.175, 5.768, 20.846], [10.421, 0.49, 22.805], [1.664, 0.524, 20.847], [5.17, 7.028, 22.428], [10.158, 7.191, 18.7], [6.745, 9.595, 19.149], [10.424, 8.181, 22.858], [8.671, 8.496, 21.044], [5.173, 8.495, 21.039], [4.914, 4.709, 16.872], [4.283, 7.997, 14.732], [5.169, 1.78, 22.431], [1.902, 2.336, 15.611], [5.264, 5.717, 18.559], [10.049, 1.693, 18.726], [2.382, 7.055, 11.768], [2.024, 6.803, 13.77], [1.666, 1.781, 22.429], [1.832, 10.237, 17.009], [1.665, 3.248, 21.038], [1.667, 7.031, 22.424], [3.382, 10.132, 19.16], [9.643, 5.147, 16.905], [10.728, 3.377, 17.691], [6.924, 0.49, 22.802], [5.168, 3.242, 21.036], [3.417, 5.738, 22.79], [10.421, 9.618, 21.331], [8.664, 5.774, 20.847], [3.416, 4.361, 21.325], [8.665, 3.247, 21.04], [1.659, 5.771, 20.844], [8.274, 0.151, 13.057], [3.438, 4.874, 19.202], [6.854, 4.393, 19.067], [7.868, 6.548, 12.329], [4.942, 7.463, 17.541], [3.418, 8.178, 22.856], [1.992, 2.435, 18.242], [5.359, 0.676, 18.753], [10.207, 4.394, 19.286], [6.919, 5.739, 22.804], [2.696, 7.391, 18.882], [6.918, 8.18, 22.861], [3.296, 8.66, 17.62], [6.924, 9.614, 21.333], [8.676, 0.523, 20.849], [1.385, 0.597, 18.794], [8.855, 5.837, 18.672], [6.917, 4.365, 21.33], [5.102, 9.962, 17.158], [10.416, 2.932, 22.858], [3.418, 0.489, 22.798], [8.67, 7.028, 22.432], [3.417, 2.93, 22.856], [2.136, 7.567, 16.165], [10.523, 9.7, 19.252], [1.67, 8.498, 21.034], [10.414, 5.74, 22.8], [3.421, 9.614, 21.331], [8.322, 2.853, 15.688], [7.194, 9.868, 13.862], [7.52, 9.07, 15.269], [2.361, 6.03, 19.41], [8.369, 0.223, 11.486], [9.156, 1.228, 13.77], [4.625, 2.864, 15.212], [3.957, 1.753, 12.715], [6.238, 7.108, 13.184], [0.7, 4.492, 14.446], [9.812, 2.71, 16.034], [0.449, 2.932, 14.83], [1.749, 4.745, 16.984], [9.832, 8.62, 18.466], [3.254, 4.205, 13.401], [10.124, 8.905, 12.069], [10.657, 1.676, 13.835], [5.72, 3.578, 16.128], [7.136, 3.226, 16.591], [1.81, 4.671, 13.359], [9.918, 10.191, 15.311], [2.174, 9.479, 14.254], [8.662, 1.321, 19.391], [6.898, 3.058, 18.17]]}, "run_times": ["melt and quench of 2 cells with the learned potential PET-MAD, 64 runs (168 atoms): 2,757 to 4,748 s each on 4 vCPUs (AMD EPYC, Intel Xeon).", "r²SCAN relaxation, 128 runs (168 atoms): 110 to 756 s each on 16 vCPUs (AMD EPYC, Intel Xeon).", "HSE06 single point, 4 runs (168 atoms): 396 to 638 s each on 16 vCPUs (AMD EPYC, Intel Xeon)."]}